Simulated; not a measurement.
{"formula": "FeSn", "space_group": "C2/m", "property": "Mössbauer parameters", "of": {"nucleus": "119Sn"}, "method": {"name": "r²SCAN", "program": "dft", "known_error": "In our tests its isomer shifts missed 27 measured ones by 0.12 mm/s on average, and its splittings were typically a quarter off, and too large for tin(II)."}, "notes": ["The parameters are for atoms at rest. Velocities are for the γ ray of 23.87 keV. The splitting has the sign of eQVzz, for the excited level's tabulated quadrupole moment Q of −132 mb (Stone, IAEA, INDC(NDS)-0833, 2021). A site's number counts its element's sites in the structure's order.", "The hyperfine field rests on the calculated magnetic order, leaves out its orbital and dipolar parts, and isn't given as a value. At Sb in Pd₂MnSb it was 15% too large (Phys. Rev. C 13, OSTI 7362589).", "The isomer shift is against CaSnO₃ or SnO₂, from the density at the nucleus by a straight line that is fitted to the measured shifts of 27 sites. How well it ranks similar crystals hasn't been tested.", "Spin–orbit coupling is left out, which can move the gradients at and beside Sn. In our tests it moved some heavy elements' by next to nothing, and Bi's in Bi₂Se₃ by over half.", "The gradients are those of the magnetic state, whose order, uneven filling of the orbitals or slight distortion can give a site a gradient or an asymmetry that the structure's symmetry forbids.", "The remaining notes are on the crystal's structure and ground state.", "r²SCAN puts the magnetic metals Cr, Fe and Co too low in energy beside many of their compounds, so one that has been made can seem unstable, most of all where that element is among its competing phases. r²SCAN puts grey tin, the reference for Sn, about 0.1 eV per atom too far below white tin, the metal (against the real difference in Mehl et al., arXiv:2010.07168). So a metal's formation energy can be about 0.1 eV too high for each Sn atom, as our fit to measured intermetallics also finds, with a wide scatter. That changes its energy above the hull only where elemental Sn is a competing phase.", "r²SCAN can give a metal moments that are too large, or that the real one lacks, and can choose the wrong order."], "caution": "The crystal's structure or ground state is in some doubt; see the notes after the results.", "structure": {"cell": {"a": 12.689, "b": 4.39, "c": 5.307, "beta": 104.91}, "sites": [["Fe", "2a", 0, 0, 0], ["Fe", "2c", 0, 0, 0.5], ["Fe", "4i", 0.2024, 0, 0.3752], ["Sn", "4i", 0.186, 0, 0.8535], ["Sn", "4i", 0.4294, 0, 0.7029]], "relaxed_in": "r²SCAN", "starting_structure": "a guess, made by putting other elements into another crystal's structure, and relaxing or resizing it with learned potentials"}, "values": {"sites": {"Sn1": {"isomer_shift_mm_per_s": 1.88, "quadrupole_splitting_mm_per_s": -1.49, "Vzz_1e21_V_per_m2": 17.4, "asymmetry": 0.44, "Vzz_axis": "along b", "contact_hyperfine_field_T": null}, "Sn2": {"isomer_shift_mm_per_s": 1.85, "quadrupole_splitting_mm_per_s": 1.7, "Vzz_1e21_V_per_m2": -20.3, "asymmetry": 0.23, "Vzz_axis": "along b", "contact_hyperfine_field_T": null}}, "mean_isomer_shift_mm_per_s": 1.86}, "ground_state": {"method": "r²SCAN", "program": "dft", "energy_above_hull_meV_per_atom": 139, "magnetic_order": "ferromagnetic"}, "notes_on_the_results": {"notes": ["At Sn1 the calculation gives a contact hyperfine field of +27.5 T, counted as positive along the crystal's net spin moment.", "At Sn2 the calculation gives a contact hyperfine field of +20.7 T, counted as positive along the crystal's net spin moment.", "By Löwdin's projections, Sn1's valence shell holds 1.47 s and 2.94 p electrons, of which the p orbital along the axis of Vzz holds 0.85 electrons, and the two across it 1.04 each on average; Sn2's valence shell holds 1.51 s and 2.95 p electrons, of which the p orbital along the axis of Vzz holds 1.16 electrons, and the two across it 0.90 each on average. These counts move charge from anions to cations, so they compare only between sites with like neighbours, and to about 0.03 electron. In our tests such counts followed large changes of a gradient, but not always those of about 10%. In a few test crystals an s electron was worth about +3.6 mm/s of shift, and a p electron −0.4.", "The remaining notes are on the crystal's structure and ground state.", "Another structure of this formula, a measured one (COD 1523159) in space group P6/mmm, lies 71 meV per atom below the crystal."]}, "run_times": {"this_property": ["r²SCAN single point with electric field gradients, 2 runs (8 atoms, spin-polarised): 75 s (1,500 k-points) and 3.4 min (3,120 k-points) on 16 vCPUs (AMD EPYC).", "r²SCAN single point (8 atoms, 768 k-points, spin-polarised): 77 s on 16 vCPUs (AMD EPYC).", "Together these used 95 vCPU-minutes."]}}